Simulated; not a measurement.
{"formula": "ZrTiZn4", "space_group": "Pmmm", "property": "Bader charges", "method": {"name": "r²SCAN, with Bader's analysis of the density", "program": "our DFT code", "known_error": "In our tests on over 100 crystals, our DFT code's and VASP's mean charges of an element differed by 0.01 e in the median, and by about 0.3 e at most, in perchlorates, where our DFT code's match a calculation with all the electrons."}, "notes": ["A Bader charge is not an oxidation state: in a salt it's usually smaller, and in an alloy it also counts how the atoms share the space.", "Our own script averages the atoms' charges, and gives any maximum of the density on a bond between two like atoms of a non-metal or metalloid to those atoms.", "Electrons between the atoms, as in an electride, count as an atom's unless the density has a maximum there.", "The remaining notes are on the crystal's structure and ground state.", "r²SCAN can give a metal moments that are too large, or that the real one lacks, and can choose the wrong order."], "values": {"mean_charges_e": {"Zr": 1.28, "Ti": 1.22, "Zn": -0.63}, "mean_basin_volumes_Å3": {"Zr": 15.4, "Ti": 12.3, "Zn": 17.1}}, "structure": {"cell": {"a": 3.024, "b": 4.275, "c": 7.43}, "sites": [["Zr", "1a", 0, 0, 0], ["Ti", "1g", 0, 0.5, 0.5], ["Zn", "2s", 0.5, 0, 0.3389], ["Zn", "2t", 0.5, 0.5, 0.1735]], "relaxed_in": "r²SCAN", "starting_structure": "a calculated one from the Alexandria database"}, "ground_state": {"method": "r²SCAN", "program": "our DFT code", "energy_above_hull_meV_per_atom": 66, "magnetic_order": "antiferromagnetic"}, "notes_on_the_results": {"notes": ["The remaining notes are on the crystal's structure and ground state.", "The crystal lies 66 meV per atom above another structure of this formula, one from Alexandria in space group F-43m."]}, "run_times": {"this_property": ["Our DFT code, r²SCAN single point with Bader charges (12 atoms, 480 k-points, spin-polarised): 15 s on 16 vCPUs (AMD EPYC)."]}}